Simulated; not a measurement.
{"material": "amorphous SiO₂/largely crystalline HfO₂ with an oxide layer of 50% Ba and 50% Nb", "family": "dipole layers between amorphous silica and largely crystalline hafnia", "design": {"dopant": "Ba", "codopant": "Nb", "share": 50}, "added_cations_1e14_per_cm2": {"Ba": 3.63, "Nb": 3.63}, "method": "Learned potentials made this structure. NEP89 quenched the two films, and PET-MAD relaxed them, and then, with every mass set to 25 u, melted the middle of the stack at 5000 K, held it at 3200 K for 4.5 ps, cooled it to 1400 K in 9 ps and then to 100 K, and relaxed it. r²SCAN at 500 eV (PAW, Γ point, dipole correction) then relaxed it for up to 12 steps, towards 0.12 eV/Å. Atoms tagged 0 stayed where the potentials put them, and those tagged 2 moved as one body. The undoped stacks' and crystalline oxides' values were calculated beforehand in the DFT code, with the same PAW files. A threshold shift is the vacuum step of a blank, which is the same stack with a layer of HfO₂, less this stack's.", "check_against_measurements": "This method missed its check: for six elements, differences between mean shifts were 0.32 V off, where 0.25 was allowed and predicting no change gives 0.44. That supports a large change's direction, and not its size. The other quantities are unchecked. No measured shift was compared for Ba. No measured shift was compared for Nb.", "limits": "There is no silicon channel, gate metal or fixed charge, and the layer was put at the interface by hand. The potentials have no explicit long-range electrostatics. PET-MAD's energies favour large dipoles more than r²SCAN's do, so it probably exaggerates differences between layers. The slab's free faces can set its gap. The melt's height is fixed by an assumed volume for each oxide, which the added thickness mostly repeats.", "note": "This is one small glass. Its step scatters from glass to glass by 0.6 to 1.2 V, depending on the layer, so only the mean of many is a prediction. A state's shares are as the DFT code divides it among the atoms, and another division would give other shares.", "zero_of_the_shifts": "The blank only adds HfO₂ to HfO₂, which should shift nothing, yet its vacuum step lies 0.26 ± 0.05 V from that of the stack with no layer, for an unknown cause. So the zero of these shifts is unsure by about that much, and those from the blank were mostly more negative than the measured ones.", "threshold_shift_of_all_cells_V": {"mean": -0.804, "standard_error": 0.074, "cells": 128, "mean_from_the_stack_with_no_layer": -0.539}, "r2SCAN": {"vacuum_step_hafnia_less_silica_eV": -0.279, "slab_gap_eV": 3.174, "highest_filled_state_shares": {"O": 0.96, "Si": 0.0, "Hf": 0.04, "Ba": 0.0, "Nb": 0.0}, "lowest_empty_state_shares": {"O": 0.32, "Si": 0.02, "Hf": 0.01, "Ba": 0.01, "Nb": 0.65}, "threshold_shift_V": -1.27, "largest_force_left_eV_per_angstrom": 0.07, "dopants": {"Ba": {"effective_coordination_number": 5.83, "oxygen_bond_angstrom": 2.704, "share_of_its_oxygens_on_Si": 0.3, "share_of_its_oxygens_on_Hf": 0.57}, "Nb": {"effective_coordination_number": 4.72, "oxygen_bond_angstrom": 1.926, "share_of_its_oxygens_on_Si": 0.24, "share_of_its_oxygens_on_Hf": 0.47}}, "Si_O_Si_bridges": 45, "oxygens_on_one_Si": 6, "O_O_bonds": 0}, "structure_from_the_learned_potentials": {"cell_angstrom": [10.5, 10.5, 30.0], "elements": "O O Si O O O O O O O Si O O O Si Si O O Si Si O O Si Si O O Si O Si Si O Si Si Si Si Si O Si Si O Si O Si O O O O O Si O O O O O O Si O O O O O O O Si O O Si O O O O O Hf O O Hf O O O O O Hf Hf Hf O Hf O O O O Hf O O O Hf O O Hf Hf O O O O O O O Hf O O O Hf Hf Hf O O O O O O O O Hf O O O Hf Hf Hf O Hf O Hf O O Hf O O O O Hf Hf Hf O O O O O O O Ba O O O Ba O O Nb O Nb O O Ba Nb O Nb Ba", "tags": "0101110100101101000010010111110001110000000001010000111101111101111110002112122122111122222122111122112112122111211221212211211212222112112212211111111111111111111111", "positions_angstrom": [[8.918, 8.432, 8.44], [2.181, 8.061, 11.459], [9.775, 1.052, 7.206], [8.069, 10.283, 10.091], [0.285, 9.758, 10.134], [5.984, 0.359, 11.435], [4.837, 8.443, 8.038], [0.073, 6.597, 12.4], [6.283, 1.078, 8.654], [0.777, 1.049, 6.619], [6.717, 7.424, 13.671], [5.702, 6.305, 5.609], [2.444, 0.333, 11.574], [4.969, 6.587, 10.062], [7.134, 6.383, 6.482], [3.102, 9.384, 11.388], [3.78, 4.45, 5.354], [2.109, 9.531, 5.494], [1.842, 8.138, 6.335], [5.511, 2.351, 8.008], [8.283, 7.108, 13.384], [2.535, 3.349, 7.308], [4.111, 5.93, 6.005], [8.147, 3.83, 10.526], [6.579, 3.515, 7.785], [10.25, 9.002, 13.274], [0.581, 0.904, 9.956], [4.496, 4.505, 11.705], [9.493, 7.805, 12.523], [9.232, 9.184, 9.861], [4.159, 5.885, 7.629], [8.142, 3.76, 7.507], [2.794, 3.078, 8.877], [1.655, 1.496, 12.367], [2.886, 4.273, 11.527], [1.621, 7.008, 12.565], [8.94, 2.442, 6.907], [2.239, 0.499, 6.192], [9.228, 8.556, 6.849], [8.087, 7.658, 6.08], [5.133, 6.892, 8.472], [8.111, 5.044, 6.482], [3.501, 2.99, 6.044], [4.367, 2.756, 9.077], [4.866, 2.257, 6.534], [0.316, 1.573, 11.437], [2.849, 6.98, 5.686], [6.934, 4.925, 10.827], [3.508, 9.333, 8.367], [3.264, 0.193, 7.473], [6.653, 6.576, 8.024], [2.259, 8.384, 7.904], [8.946, 8.117, 11.047], [2.337, 5.551, 12.368], [10.122, 2.719, 15.406], [5.543, 10.187, 12.845], [0.204, 7.961, 6.392], [2.458, 4.246, 9.97], [7.41, 2.361, 10.62], [5.796, 6.574, 12.585], [6.528, 9.041, 13.506], [7.603, 1.514, 14.992], [8.663, 4.085, 9.018], [6.926, 0.895, 10.186], [3.68, 9.567, 9.916], [9.257, 3.988, 11.605], [5.589, 5.646, 11.234], [1.842, 1.783, 9.335], [1.954, 7.636, 14.018], [9.102, 10.183, 6.597], [2.8, 1.732, 5.261], [9.939, 0.973, 8.826], [10.331, 7.988, 24.312], [8.824, 4.988, 16.546], [6.6, 4.805, 18.851], [6.831, 2.74, 24.315], [8.864, 2.63, 20.417], [1.584, 4.033, 24.686], [3.331, 1.265, 22.925], [5.268, 7.807, 20.582], [10.329, 9.24, 22.729], [3.331, 2.739, 24.312], [8.406, 0.966, 19.199], [10.369, 9.2, 20.659], [6.305, 7.128, 17.89], [7.002, 8.856, 20.658], [8.581, 1.594, 24.739], [3.331, 6.516, 22.927], [6.832, 6.515, 22.926], [8.579, 9.283, 24.687], [8.581, 5.403, 23.214], [4.951, 10.379, 21.118], [10.332, 6.517, 22.923], [1.58, 1.592, 24.737], [6.748, 5.436, 16.916], [3.166, 4.997, 19.007], [1.376, 2.451, 17.643], [3.269, 3.816, 20.665], [3.331, 7.989, 24.314], [5.081, 1.593, 24.738], [8.524, 10.458, 21.071], [1.461, 2.656, 20.511], [10.33, 1.266, 22.926], [6.378, 3.844, 15.439], [5.004, 5.165, 20.986], [5.082, 6.843, 24.739], [4.917, 6.259, 19.183], [6.83, 9.238, 22.73], [10.33, 3.99, 22.732], [3.599, 7.75, 18.736], [5.118, 1.162, 19.543], [3.074, 3.695, 17.35], [6.832, 7.988, 24.314], [1.467, 8.059, 20.344], [1.586, 5.098, 21.161], [5.077, 4.034, 24.687], [8.578, 4.035, 24.689], [9.212, 2.288, 17.688], [6.831, 1.266, 22.927], [1.528, 4.756, 16.482], [8.583, 6.842, 24.739], [5.081, 0.152, 23.214], [3.564, 2.447, 18.93], [5.436, 1.235, 17.017], [3.331, 3.989, 22.729], [1.71, 1.156, 19.251], [6.951, 3.746, 20.542], [1.58, 0.153, 23.211], [3.377, 10.41, 19.022], [5.081, 5.403, 23.214], [5.08, 9.283, 24.687], [8.58, 0.154, 23.214], [6.831, 3.988, 22.731], [10.427, 4.68, 18.743], [3.362, 8.954, 20.488], [1.579, 9.284, 24.685], [5.085, 2.644, 20.922], [8.547, 5.074, 21.114], [3.331, 9.238, 22.729], [10.331, 2.739, 24.315], [10.302, 4.069, 20.656], [1.58, 5.403, 23.214], [1.58, 6.843, 24.739], [4.65, 5.206, 17.022], [3.868, 2.952, 15.593], [1.694, 10.474, 21.072], [1.556, 0.848, 13.846], [10.298, 10.184, 15.658], [2.448, 2.925, 12.334], [1.296, 6.91, 18.122], [6.801, 2.195, 19.159], [6.633, 10.144, 19.205], [8.776, 8.062, 20.191], [3.986, 5.48, 14.562], [5.208, 0.794, 13.992], [6.316, 6.824, 15.114], [1.214, 9.597, 14.598], [10.435, 0.103, 19.128], [9.049, 1.106, 16.067], [8.221, 0.058, 17.312], [4.221, 9.272, 12.542], [5.057, 9.089, 16.876], [10.334, 3.833, 17.018], [2.401, 9.335, 15.905], [5.588, 2.092, 15.443], [8.674, 4.218, 13.867]]}, "structure_after_r2SCAN": {"cell_angstrom": [10.5, 10.5, 30.0], "elements": "O O Si O O O O O O O Si O O O Si Si O O Si Si O O Si Si O O Si O Si Si O Si Si Si Si Si O Si Si O Si O Si O O O O O Si O O O O O O Si O O O O O O O Si O O Si O O O O O Hf O O Hf O O O O O Hf Hf Hf O Hf O O O O Hf O O O Hf O O Hf Hf O O O O O O O Hf O O O Hf Hf Hf O O O O O O O O Hf O O O Hf Hf Hf O Hf O Hf O O Hf O O O O Hf Hf Hf O O O O O O O Ba O O O Ba O O Nb O Nb O O Ba Nb O Nb Ba", "tags": "0101110100101101000010010111110001110000000001010000111101111101111110002112122122111122222122111122112112122111211221212211211212222112112212211111111111111111111111", "positions_angstrom": [[8.918, 8.432, 8.44], [2.156, 8.105, 11.428], [9.775, 1.052, 7.206], [8.056, 10.305, 10.085], [0.269, 9.773, 10.143], [5.947, 0.421, 11.412], [4.837, 8.443, 8.038], [0.038, 6.663, 12.4], [6.283, 1.078, 8.654], [0.777, 1.049, 6.619], [6.676, 7.54, 13.661], [5.702, 6.305, 5.609], [2.394, 0.377, 11.53], [4.979, 6.595, 10.058], [7.134, 6.383, 6.482], [3.07, 9.431, 11.376], [3.78, 4.45, 5.354], [2.109, 9.531, 5.494], [1.842, 8.138, 6.335], [5.511, 2.351, 8.008], [8.245, 7.206, 13.408], [2.535, 3.349, 7.308], [4.111, 5.93, 6.005], [8.164, 3.849, 10.538], [6.579, 3.515, 7.785], [10.207, 9.082, 13.257], [0.58, 0.921, 9.966], [4.484, 4.562, 11.724], [9.459, 7.868, 12.529], [9.218, 9.204, 9.861], [4.159, 5.885, 7.629], [8.142, 3.76, 7.507], [2.794, 3.078, 8.877], [1.636, 1.547, 12.359], [2.872, 4.325, 11.516], [1.588, 7.07, 12.548], [8.94, 2.442, 6.907], [2.239, 0.499, 6.192], [9.228, 8.556, 6.849], [8.087, 7.658, 6.08], [5.133, 6.892, 8.472], [8.111, 5.044, 6.482], [3.501, 2.99, 6.044], [4.367, 2.756, 9.077], [4.866, 2.257, 6.534], [0.292, 1.61, 11.43], [2.849, 6.98, 5.686], [6.938, 4.931, 10.874], [3.508, 9.333, 8.367], [3.264, 0.193, 7.473], [6.653, 6.576, 8.024], [2.259, 8.384, 7.904], [8.91, 8.145, 11.046], [2.302, 5.611, 12.325], [10.043, 2.888, 15.368], [5.49, 10.29, 12.835], [0.204, 7.961, 6.392], [2.47, 4.268, 9.949], [7.423, 2.382, 10.606], [5.796, 6.65, 12.568], [6.5, 9.151, 13.458], [7.515, 1.723, 14.95], [8.663, 4.085, 9.018], [6.919, 0.921, 10.186], [3.671, 9.591, 9.91], [9.277, 4.01, 11.611], [5.596, 5.682, 11.253], [1.84, 1.791, 9.328], [1.927, 7.706, 13.99], [9.102, 10.183, 6.597], [2.8, 1.732, 5.261], [9.939, 0.973, 8.826], [10.214, 8.191, 24.299], [8.723, 5.153, 16.503], [6.492, 4.994, 18.835], [6.713, 2.943, 24.302], [8.771, 2.841, 20.366], [1.466, 4.236, 24.673], [3.213, 1.468, 22.912], [5.162, 8.013, 20.557], [10.212, 9.443, 22.716], [3.214, 2.942, 24.3], [8.287, 1.173, 19.159], [10.241, 9.422, 20.646], [6.198, 7.316, 17.866], [6.874, 9.088, 20.649], [8.464, 1.798, 24.726], [3.213, 6.719, 22.914], [6.715, 6.718, 22.913], [8.462, 9.486, 24.674], [8.464, 5.606, 23.201], [4.854, 10.569, 21.106], [10.214, 6.72, 22.91], [1.462, 1.796, 24.724], [6.643, 5.613, 16.915], [3.051, 5.2, 18.973], [1.264, 2.643, 17.629], [3.146, 4.036, 20.652], [3.214, 8.192, 24.301], [4.963, 1.796, 24.725], [8.4, 10.68, 21.047], [1.347, 2.868, 20.481], [10.213, 1.469, 22.913], [6.264, 4.035, 15.399], [4.882, 5.377, 20.965], [4.964, 7.046, 24.726], [4.808, 6.462, 19.171], [6.713, 9.442, 22.717], [10.213, 4.193, 22.719], [3.492, 7.949, 18.727], [5.004, 1.38, 19.559], [2.968, 3.879, 17.339], [6.715, 8.191, 24.3], [1.341, 8.295, 20.303], [1.477, 5.309, 21.136], [4.959, 4.237, 24.674], [8.46, 4.238, 24.676], [9.09, 2.483, 17.636], [6.714, 1.469, 22.914], [1.432, 4.942, 16.456], [8.466, 7.046, 24.726], [4.963, 0.356, 23.201], [3.453, 2.65, 18.916], [5.369, 1.46, 16.964], [3.213, 4.192, 22.716], [1.598, 1.355, 19.245], [6.851, 3.952, 20.536], [1.462, 0.356, 23.198], [3.271, 10.613, 19.012], [4.963, 5.606, 23.201], [4.963, 9.486, 24.674], [8.462, 0.357, 23.201], [6.713, 4.191, 22.718], [10.327, 4.86, 18.709], [3.244, 9.158, 20.477], [1.462, 9.487, 24.672], [4.962, 2.85, 20.927], [8.432, 5.274, 21.092], [3.214, 9.441, 22.716], [10.214, 2.942, 24.302], [10.191, 4.276, 20.643], [1.463, 5.606, 23.201], [1.462, 7.046, 24.726], [4.55, 5.381, 17.002], [3.754, 3.128, 15.565], [1.579, 10.691, 21.056], [1.56, 0.914, 13.84], [10.207, 10.348, 15.605], [2.437, 2.971, 12.31], [1.192, 7.116, 18.094], [6.686, 2.4, 19.167], [6.512, 10.356, 19.166], [8.648, 8.286, 20.192], [3.898, 5.675, 14.575], [5.144, 0.912, 13.956], [6.23, 6.993, 15.104], [1.126, 9.687, 14.609], [10.316, 0.328, 19.113], [8.957, 1.297, 16.022], [8.132, 0.244, 17.269], [4.177, 9.355, 12.543], [4.981, 9.304, 16.908], [10.241, 4.016, 16.994], [2.246, 9.361, 15.958], [5.474, 2.285, 15.384], [8.531, 4.323, 13.857]]}, "run_times": ["melt and quench of 2 cells with the learned potential PET-MAD, 64 runs (166 atoms): 2,887 to 5,037 s each on 4 vCPUs (AMD EPYC, Intel Xeon).", "r²SCAN relaxation, 128 runs (166 atoms): 111 to 1,310 s each on 16 vCPUs (AMD EPYC, Intel Xeon).", "HSE06 single point, 4 runs (166 atoms): 377 to 458 s each on 16 vCPUs (AMD EPYC)."]}